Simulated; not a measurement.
{"material": "amorphous As₂₆Se₇₄", "family": "infrared chalcogenide glasses", "design": {"base": "Se", "second": "As", "second_percent": 26, "third": null, "third_percent": 0, "fourth": null, "fourth_percent": 0}, "nominal_atomic_percent": {"As": 26.0, "Se": 74.0}, "method": "One cell of this glass, which learned potentials quenched from the melt and DFT then relaxed. One cell's values scatter about the glass's. The melts were cooled under a load, which was chosen to bring six trial glasses near their measured densities. So fast a quench leaves more disorder than a real glass has, and the composition may really crystallise or unmix. VASP then calculated the cells in r²SCAN+rVV10 at one k-point, without spin. A cell counts as relaxed if no force is over 0.15 eV/Å. A learned potential proposes how the ions follow a strain or a field, and directions in which it slides are pinned. That can leave one cell's modulus a fifth too high. The moduli are Voigt's averages, an upper bound. Neighbours are counted within 0.4 Å of the sum of their covalent radii but not across four-membered rings, and their means are over the atoms. The mean bond length averages each kind of bond's median. The formation energy is from the elements' crystals and molecules, whose runs had their own cutoff and k-meshes, with no correction. The electrons' responses are plain r²SCAN's. The spectrum is of independent electrons on a finer mesh, with the empty bands raised by HSE06's shift. Tauc's line is fitted where α is 100,000 to 400,000 per cm. The index is at 1550 nm, from that spectrum alone. The index leaves out the defects' absorption, below the Tauc gap or under 0.25 eV in r²SCAN. A nearly gapless cell's index can be a fifth from the others'.", "check_against_measurements": {"summary": "Against measurements on chalcogenide films and glasses, this method's mean error, and its root-mean-square error in a change, were: density 3% low and 4% (32 cases, and 1 with no value); Young's modulus 14% low and 20% (32 cases); index 7% high and 11% (18 cases); dielectric constant κ 4% high and 24% (8 cases, and 2 with no value); Tauc gap 22% low and 29% (27 cases). Over amorphous materials of all sorts, they were 1% high and 2% for 50 bond lengths, and 1% high and 13% for 53 coordination numbers. Between like materials the Tauc gap did no better than predicting no change. There were too few cases to judge dielectric constant κ. No formation energy or thermal conductivity was compared.", "properties": {"density": {"bar": "met", "least_change_taken_as_resolved": "10%"}, "Young's modulus": {"bar": "missed, with an error in a change of 20%, against a bar of 13% and 44% for predicting no change", "least_change_taken_as_resolved": "22%"}, "refractive index": {"bar": "missed, with an error in a change of 11%, against a bar of 3.5% and 22% for predicting no change", "least_change_taken_as_resolved": "13%"}, "mean bond length": {"bar": "missed, with an error in a change of 2.7% among films, against a bar of 2% and 22% for predicting no change", "least_change_taken_as_resolved": "4%"}, "mean coordination number": {"bar": "missed, with an error in a change of 13% (15% among films), against a bar of 10% and 69% for predicting no change", "least_change_taken_as_resolved": "17%"}}, "failed": {"Tauc gap, between like materials": "an error in a change of 29%, against a bar of 9% and 24% for predicting no change"}}, "atoms_in_the_cell": {"As": 26, "Se": 74}, "density_g_per_cm3": 4.349, "youngs_modulus_gpa": 12.724, "mean_coordination": 2.26, "mean_bond_length_angstrom": 2.403, "formation_energy_ev_per_atom": 0.018, "bulk_modulus_gpa": 11.336, "shear_modulus_gpa": 4.846, "failures": [], "structure_from_the_learned_potential": {"cubic_cell_side_angstrom": 14.451, "positions_angstrom": {"As": [[4.216, 5.487, 9.325], [11.233, 11.384, 9.729], [2.866, 3.562, 3.794], [9.715, 14.045, 11.512], [14.006, 13.679, 7.77], [8.626, 3.661, 6.456], [1.458, 6.383, 11.113], [7.493, 1.211, 9.526], [6.56, 7.939, 4.327], [2.152, 1.312, 6.855], [10.197, 10.326, 1.637], [13.428, 12.234, 4.866], [4.382, 5.973, 5.985], [14.37, 1.678, 12.687], [5.192, 2.463, 1.239], [7.278, 5.124, 10.738], [9.741, 10.433, 12.574], [10.093, 1.13, 4.97], [11.736, 13.641, 2.125], [9.931, 7.149, 11.256], [4.371, 11.736, 1.868], [8.826, 2.837, 14.275], [2.035, 3.949, 14.206], [4.209, 14.231, 11.023], [13.516, 4.969, 1.746], [4.307, 6.474, 13.42]], "Se": [[3.455, 5.415, 1.038], [12.012, 10.252, 11.681], [12.023, 4.357, 7.371], [1.458, 4.687, 5.405], [1.744, 11.66, 10.82], [6.576, 6.932, 6.536], [12.363, 0.431, 13.232], [8.172, 2.461, 4.41], [4.625, 13.209, 8.86], [5.36, 11.27, 9.985], [13.015, 10.656, 8.196], [1.085, 11.433, 13.056], [3.456, 1.997, 14.083], [12.812, 7.176, 9.462], [6.628, 3.756, 14.203], [5.009, 3.989, 4.755], [0.529, 3.092, 1.447], [13.477, 6.049, 14.038], [2.397, 7.801, 12.835], [7.63, 5.868, 3.73], [8.589, 6.288, 1.59], [5.747, 6.995, 10.416], [8.617, 9.138, 10.869], [11.45, 4.646, 5.072], [2.307, 3.662, 7.365], [3.321, 10.089, 10.021], [11.797, 1.32, 0.903], [8.402, 0.793, 1.114], [0.439, 0.283, 10.791], [8.078, 13.335, 9.824], [2.465, 7.085, 8.964], [8.356, 10.612, 6.243], [2.381, 13.251, 1.723], [2.58, 1.294, 4.464], [5.351, 8.212, 0.34], [9.518, 1.912, 11.436], [1.429, 10.606, 3.551], [0.936, 8.924, 5.105], [10.426, 10.236, 5.172], [2.977, 4.519, 11.198], [5.937, 1.154, 7.583], [5.165, 9.914, 13.172], [12.637, 10.424, 1.905], [13.671, 7.705, 4.13], [14.22, 1.461, 6.971], [7.642, 12.869, 6.125], [2.103, 13.452, 13.892], [14.202, 9.048, 9.431], [4.166, 7.515, 4.151], [13.449, 3.448, 11.303], [6.129, 0.28, 0.749], [9.973, 4.452, 1.517], [6.535, 3.457, 7.677], [11.932, 13.142, 6.621], [6.999, 11.26, 13.948], [12.0, 2.521, 4.272], [13.869, 5.631, 7.941], [3.051, 9.699, 2.007], [13.668, 14.17, 3.455], [11.811, 13.725, 10.177], [12.694, 12.251, 0.403], [9.9, 1.766, 7.296], [4.537, 12.182, 4.233], [10.08, 8.738, 14.269], [8.37, 5.976, 12.72], [9.941, 8.715, 3.417], [1.011, 12.589, 6.134], [6.585, 13.406, 4.132], [9.135, 5.854, 9.382], [5.77, 1.602, 11.203], [0.688, 6.546, 2.609], [2.506, 1.338, 10.33], [7.135, 10.723, 1.707], [12.101, 4.511, 12.889]]}}, "structure_relaxed_by_dft": {"cubic_cell_side_angstrom": 14.383, "positions_angstrom": {"As": [[4.109, 5.145, 9.54], [11.264, 11.299, 9.564], [2.928, 3.629, 3.887], [9.772, 13.963, 11.226], [13.828, 13.614, 7.707], [8.637, 3.621, 6.438], [1.36, 6.357, 11.265], [7.486, 1.117, 9.349], [6.467, 8.005, 4.421], [2.03, 1.234, 6.815], [10.425, 10.349, 1.516], [13.382, 12.13, 4.742], [4.434, 5.954, 6.214], [14.364, 1.755, 12.631], [5.061, 2.494, 1.448], [7.333, 4.968, 10.746], [9.728, 10.445, 12.421], [9.999, 1.083, 4.748], [11.714, 13.596, 1.956], [9.881, 7.125, 11.262], [4.193, 11.448, 1.855], [8.559, 2.964, 14.178], [1.849, 3.984, 0.033], [4.302, 13.969, 10.903], [13.275, 5.103, 1.923], [4.221, 6.527, 13.433]], "Se": [[3.335, 5.537, 1.147], [11.971, 10.123, 11.531], [11.895, 4.272, 7.253], [1.446, 4.633, 5.51], [1.748, 11.549, 10.492], [6.576, 7.064, 6.65], [12.252, 0.622, 13.048], [8.122, 2.523, 4.345], [4.644, 13.058, 8.664], [5.368, 11.065, 9.673], [13.021, 10.471, 8.067], [1.062, 11.392, 12.724], [3.255, 2.011, 14.317], [12.711, 7.045, 9.483], [6.387, 3.919, 14.35], [5.054, 3.948, 4.986], [0.411, 3.221, 1.813], [13.297, 6.093, 14.094], [2.389, 7.94, 12.804], [7.845, 6.084, 3.986], [8.601, 6.304, 1.7], [5.734, 6.752, 10.254], [8.561, 9.112, 10.776], [11.33, 4.614, 4.931], [2.323, 3.533, 7.409], [3.281, 9.924, 9.742], [11.701, 1.4, 0.838], [8.275, 0.883, 1.117], [0.555, 0.451, 10.689], [8.189, 13.155, 9.56], [2.39, 6.756, 9.038], [8.482, 10.513, 6.228], [2.236, 12.954, 1.607], [2.589, 1.317, 4.446], [5.325, 8.363, 0.367], [9.561, 1.872, 11.053], [1.694, 10.448, 3.962], [1.009, 8.722, 5.402], [10.498, 10.238, 5.047], [2.871, 4.524, 11.615], [5.848, 1.188, 7.456], [4.902, 10.088, 13.216], [12.849, 10.446, 1.559], [13.502, 7.912, 4.329], [14.008, 1.445, 6.848], [7.707, 12.721, 5.969], [2.161, 13.308, 13.71], [14.14, 8.895, 9.398], [4.092, 7.382, 4.308], [13.471, 3.596, 11.307], [6.004, 0.374, 0.781], [9.831, 4.358, 1.471], [6.583, 3.426, 7.758], [11.813, 12.982, 6.519], [6.816, 11.464, 13.541], [11.945, 2.511, 4.117], [13.727, 5.462, 7.997], [2.96, 9.393, 2.136], [13.641, 14.056, 3.319], [11.956, 13.6, 10.05], [12.651, 12.334, 0.11], [9.878, 1.611, 7.105], [4.54, 11.91, 4.212], [9.913, 8.764, 14.147], [8.267, 6.017, 12.716], [9.972, 8.738, 3.261], [0.977, 12.578, 6.035], [6.676, 12.966, 3.86], [9.209, 5.712, 9.412], [5.898, 1.381, 11.186], [0.468, 6.761, 2.692], [2.759, 1.361, 10.456], [7.287, 11.314, 1.377], [12.007, 4.532, 12.874]]}}, "run_times": ["melt and quench on a learned NEP in LAMMPS, and an anneal on PET-MAD-S 1.6, 6 runs (100 atoms): 706 to 1,619 s each on 4 vCPUs (AMD EPYC, Intel Xeon).", "r²SCAN+rVV10 relaxation in VASP, 6 runs (100 atoms): 353 to 1,552 s each on 16 vCPUs (AMD EPYC, Intel Xeon).", "r²SCAN response to a field in VASP, with no result: 131 s on 16 vCPUs (AMD EPYC).", "r²SCAN+rVV10 elastic constants in VASP, 6 runs (100 atoms): 645 to 2,180 s each on 16 vCPUs (AMD EPYC, Intel Xeon).", "HSE06 levels in VASP, 4 runs (100 atoms): 149 to 253 s each on 16 vCPUs (AMD EPYC).", "r²SCAN optical spectrum in VASP, 4 runs (100 atoms): 424 to 625 s each on 16 vCPUs (AMD EPYC, Intel Xeon).", "r²SCAN response to a field in VASP, 3 runs (100 atoms): 1,269 to 2,704 s each on 16 vCPUs (AMD EPYC, Intel Xeon).", "r²SCAN+rVV10 force constants in VASP, 3 runs (100 atoms): 632 to 756 s each on 16 vCPUs (AMD EPYC)."]}